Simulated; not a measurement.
{"material": "amorphous Si₇₆Al₂₄ oxynitride with 72% N", "family": "silicate glasses and oxynitrides", "design": {"base": "Si", "second": "Al", "second_percent": 24, "third": null, "third_percent": 0, "fourth": null, "fourth_percent": 0, "nitrogen": 72}, "nominal_atomic_percent": {"Al": 10.07, "N": 41.78, "O": 16.25, "Si": 31.9}, "method": "One cell of this glass, which learned potentials quenched from the melt and DFT then relaxed. One cell's values scatter about the glass's. Springs kept the hot anions from pairing. So fast a quench leaves more disorder than a real glass has, and the composition may really crystallise or unmix. VASP then calculated the cells in r²SCAN+rVV10 at one k-point, without spin. A cell counts as relaxed if no force is over 0.15 eV/Å. A learned potential proposes how the ions follow a strain or a field, and directions in which it slides are pinned. That can leave one cell's modulus a fifth too high. The moduli are Voigt's averages, an upper bound. Neighbours are counted within 1.32 times the cation's usual distance to its three nearest anions, and their means are over the cations. The mean bond length averages each kind of bond's median. The formation energy is from the elements' crystals and molecules, whose runs had their own cutoff and k-meshes, with no correction. The electrons' responses are plain r²SCAN's. The spectrum is of independent electrons on a finer mesh, with the empty bands raised by HSE06's shift. Tauc's line is fitted where α is 30,000 to 200,000 per cm, and no gap is given where it ends well below the cells' lowest transitions. The index is at 633 nm, from ε∞ in a finite field, with that spectrum's dispersion.", "check_against_measurements": {"summary": "Against measurements on dense films and bulk glasses of oxides and oxynitrides, this method's mean error, and its root-mean-square error in a change, were: density 1% low and 5% (45 cases); Young's modulus 18% low and 21% (29 cases); index 1% high and 3% (34 cases); dielectric constant κ 3% low and 37% (76 cases); Tauc gap 13% low and 23% (31 cases, and 1 with no value). Over amorphous materials of all sorts, they were 1% high and 2% for 50 bond lengths, and 1% high and 13% for 53 coordination numbers. No formation energy or thermal conductivity was compared.", "properties": {"density": {"bar": "met", "least_change_taken_as_resolved": "12%"}, "Young's modulus": {"bar": "missed, with an error in a change of 21% (23% among films), against a bar of 11% and 64% for predicting no change", "least_change_taken_as_resolved": "26%"}, "refractive index": {"bar": "missed, with an error in a change of 4.1% among films, against a bar of 3.5% and 19% for predicting no change", "least_change_taken_as_resolved": "7%"}, "dielectric constant κ": {"bar": "missed, with an error in a change of 37% (45% among films), against a bar of 15% and 90% for predicting no change", "least_change_taken_as_resolved": "45%"}, "Tauc gap": {"bar": "missed, with an error in a change of 23%, against a bar of 9% and 39% for predicting no change", "least_change_taken_as_resolved": "26%"}, "mean bond length": {"bar": "missed, with an error in a change of 2.7% among films, against a bar of 2% and 22% for predicting no change", "least_change_taken_as_resolved": "4%"}, "mean coordination number": {"bar": "missed, with an error in a change of 13% (15% among films), against a bar of 10% and 69% for predicting no change", "least_change_taken_as_resolved": "17%"}}}, "atoms_in_the_cell": {"Al": 10, "N": 40, "O": 17, "Si": 31}, "density_g_per_cm3": 2.958, "youngs_modulus_gpa": 207.398, "mean_coordination": 4.0, "mean_bond_length_angstrom": 1.747, "formation_energy_ev_per_atom": -1.657, "static_dielectric_constant": 7.717, "refractive_index": 1.898, "tauc_gap_ev": 5.16, "bulk_modulus_gpa": 144.469, "shear_modulus_gpa": 82.253, "electronic_dielectric_constant": 3.518, "hse06_gap_between_levels_at_gamma_ev": 5.062, "failures": [], "structure_from_the_learned_potential": {"cubic_cell_side_angstrom": 10.358, "positions_angstrom": {"Al": [[2.097, 4.899, 7.601], [5.931, 1.069, 3.575], [5.561, 8.435, 5.006], [9.506, 5.423, 9.346], [0.661, 1.535, 0.711], [5.487, 3.749, 5.268], [6.788, 1.922, 1.103], [6.879, 9.332, 2.238], [9.19, 0.474, 5.913], [3.612, 9.675, 2.888]], "N": [[10.356, 9.043, 7.74], [1.725, 7.933, 6.312], [9.045, 1.935, 4.807], [7.054, 7.343, 4.552], [7.206, 3.692, 0.739], [4.589, 4.897, 1.502], [2.169, 5.283, 10.293], [2.387, 2.445, 0.713], [5.056, 2.224, 2.125], [0.649, 0.125, 5.244], [5.668, 1.932, 5.115], [1.952, 9.019, 3.328], [3.165, 1.683, 6.028], [5.198, 9.731, 6.386], [3.426, 6.121, 8.139], [2.769, 3.24, 8.248], [5.201, 4.468, 6.922], [1.316, 3.187, 4.515], [3.667, 10.285, 1.13], [7.49, 0.908, 2.545], [2.791, 1.097, 3.293], [4.4, 6.984, 5.593], [7.31, 9.196, 8.314], [9.849, 7.537, 4.046], [0.497, 2.676, 6.992], [0.475, 6.998, 1.805], [1.927, 0.247, 7.857], [8.701, 1.227, 7.656], [0.095, 0.954, 2.49], [6.146, 4.563, 3.782], [3.662, 3.782, 4.032], [9.871, 4.813, 0.592], [0.419, 5.809, 7.861], [1.669, 7.936, 9.208], [8.643, 6.891, 6.667], [8.188, 5.817, 2.462], [3.879, 7.556, 0.453], [6.002, 7.273, 7.696], [4.704, 3.621, 9.683], [5.369, 9.611, 3.514]], "O": [[0.671, 10.301, 0.004], [10.16, 2.379, 9.706], [8.365, 8.495, 1.98], [2.198, 6.5, 3.945], [6.061, 6.048, 10.291], [5.141, 1.79, 7.74], [4.542, 9.418, 8.965], [8.909, 4.186, 8.059], [9.054, 3.155, 2.483], [8.322, 9.391, 5.512], [7.171, 1.082, 9.97], [5.734, 7.045, 2.483], [6.052, 9.13, 0.725], [1.552, 4.662, 2.496], [2.244, 5.253, 5.828], [9.601, 4.546, 5.487], [8.446, 6.77, 9.246]], "Si": [[5.804, 4.471, 0.268], [3.481, 1.521, 1.642], [1.103, 9.589, 9.041], [2.968, 3.692, 10.061], [4.829, 1.047, 6.285], [2.788, 2.32, 4.502], [9.63, 2.552, 8.212], [5.029, 6.527, 1.137], [4.6, 3.301, 8.034], [7.777, 0.364, 8.719], [8.539, 4.387, 1.581], [8.999, 1.649, 3.11], [2.867, 6.791, 9.631], [4.539, 9.186, 0.214], [1.224, 9.603, 6.541], [2.755, 6.851, 5.535], [1.174, 0.193, 3.576], [7.689, 7.502, 8.037], [10.24, 3.006, 5.359], [0.955, 5.445, 1.216], [4.89, 3.899, 2.804], [9.41, 5.382, 6.831], [6.782, 6.11, 3.425], [2.044, 1.876, 7.334], [2.102, 4.656, 4.033], [0.824, 7.515, 7.763], [9.191, 7.211, 2.419], [1.051, 7.613, 3.308], [5.621, 8.97, 7.841], [4.823, 6.184, 7.113], [8.555, 7.828, 5.161]]}}, "structure_relaxed_by_dft": {"cubic_cell_side_angstrom": 10.346, "positions_angstrom": {"Al": [[2.092, 4.889, 7.591], [5.922, 1.07, 3.569], [5.551, 8.424, 4.992], [9.489, 5.413, 9.334], [0.656, 1.535, 0.711], [5.477, 3.739, 5.255], [6.786, 1.921, 1.103], [6.871, 9.319, 2.229], [9.172, 0.482, 5.905], [3.616, 9.66, 2.891]], "N": [[10.345, 9.029, 7.735], [1.714, 7.924, 6.299], [9.028, 1.941, 4.802], [7.046, 7.34, 4.542], [7.202, 3.689, 0.732], [4.584, 4.889, 1.494], [2.172, 5.271, 10.282], [2.387, 2.438, 0.712], [5.058, 2.22, 2.122], [0.65, 0.14, 5.243], [5.659, 1.925, 5.109], [1.96, 9.007, 3.34], [3.163, 1.68, 6.031], [5.186, 9.712, 6.373], [3.416, 6.122, 8.124], [2.768, 3.234, 8.244], [5.19, 4.458, 6.91], [1.32, 3.181, 4.516], [3.655, 10.268, 1.129], [7.484, 0.907, 2.541], [2.797, 1.092, 3.289], [4.396, 6.969, 5.575], [7.297, 9.19, 8.305], [9.839, 7.53, 4.043], [0.496, 2.682, 6.989], [0.48, 6.987, 1.806], [1.918, 0.248, 7.862], [8.673, 1.239, 7.632], [0.1, 0.962, 2.492], [6.144, 4.56, 3.779], [3.666, 3.775, 4.032], [9.871, 4.792, 0.585], [0.417, 5.793, 7.853], [1.654, 7.92, 9.21], [8.629, 6.885, 6.658], [8.182, 5.818, 2.451], [3.864, 7.545, 0.458], [5.999, 7.259, 7.684], [4.704, 3.614, 9.67], [5.373, 9.601, 3.501]], "O": [[0.66, 10.285, 0.018], [10.146, 2.372, 9.692], [8.366, 8.502, 1.975], [2.201, 6.488, 3.934], [6.058, 6.048, 10.277], [5.147, 1.776, 7.738], [4.528, 9.395, 8.952], [8.877, 4.181, 8.04], [9.041, 3.16, 2.488], [8.314, 9.387, 5.504], [7.16, 1.087, 9.959], [5.722, 7.031, 2.484], [6.044, 9.115, 0.72], [1.555, 4.656, 2.493], [2.237, 5.248, 5.82], [9.597, 4.552, 5.472], [8.444, 6.769, 9.242]], "Si": [[5.801, 4.468, 0.264], [3.481, 1.517, 1.641], [1.095, 9.571, 9.042], [2.972, 3.687, 10.058], [4.825, 1.04, 6.279], [2.791, 2.311, 4.503], [9.612, 2.553, 8.198], [5.02, 6.524, 1.135], [4.599, 3.288, 8.025], [7.76, 0.373, 8.703], [8.534, 4.386, 1.575], [8.989, 1.65, 3.107], [2.855, 6.781, 9.621], [4.528, 9.169, 0.215], [1.215, 9.595, 6.54], [2.75, 6.848, 5.525], [1.172, 0.193, 3.577], [7.68, 7.499, 8.033], [10.228, 3.006, 5.349], [0.959, 5.436, 1.212], [4.893, 3.893, 2.795], [9.397, 5.381, 6.818], [6.779, 6.105, 3.42], [2.038, 1.869, 7.334], [2.107, 4.644, 4.03], [0.82, 7.502, 7.756], [9.184, 7.21, 2.411], [1.051, 7.606, 3.306], [5.61, 8.955, 7.828], [4.815, 6.175, 7.1], [8.542, 7.822, 5.157]]}}, "run_times": ["melt and quench on the learned potential PET-MAD-S 1.6 (with VASP's single points, to correct its pressure), 6 runs (98 to 100 atoms): 5,933 to 7,920 s each on 4 vCPUs (AMD EPYC).", "r²SCAN+rVV10 relaxation in VASP, 6 runs (98 to 100 atoms): 166 to 1,343 s each on 16 vCPUs (AMD EPYC).", "r²SCAN response to a field in VASP, with no result: 355 s on 16 vCPUs (AMD EPYC).", "r²SCAN+rVV10 elastic constants in VASP, 6 runs (98 to 100 atoms): 457 to 1,428 s each on 16 vCPUs (AMD EPYC, Intel Xeon).", "HSE06 levels in VASP, 4 runs (98 to 100 atoms): 102 to 1,617 s each on 16 vCPUs (AMD EPYC, Intel Xeon).", "r²SCAN optical spectrum in VASP, 4 runs (98 to 100 atoms): 340 to 830 s each on 16 vCPUs (AMD EPYC, Intel Xeon).", "r²SCAN response to a field in VASP, 3 runs (98 to 100 atoms): 431 to 857 s each on 16 vCPUs (AMD EPYC, Intel Xeon).", "r²SCAN+rVV10 force constants in VASP, 3 runs (98 to 100 atoms): 403 to 934 s each on 16 vCPUs (AMD EPYC)."]}